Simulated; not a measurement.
{"formula": "K4PbPu3O12", "space_group": "R-3", "property": "orbital make-up of the electronic states", "method": {"name": "r²SCAN+U (U = 1 eV on Pu), with Löwdin's projections of the states", "program": "dft", "known_error": "We haven't tested it with a U on an f shell, and without a U another choice of orbitals often changes a share by 10 to 60% of itself, and typically moves a centre by 0.1 eV, or by 0.3 for an early metal's d and 0.7 for a metal's p."}, "notes": ["The DFT code projects the states on free atoms' orbitals, made orthogonal by Löwdin's method, and our own script averages over energy, so counts and shares are approximate.", "A shell's centre is the mean energy of the middle 80% of its filled states, over all its element's atoms, and its marks are the means around their 10% and 90% points. Its count includes its share of the bonds, so a formally empty shell has one too.", "What a shell has below the lowest energy that is counted, as in the 2s bands of N, O and F, is left out, so its count can be short.", "Energies are from the valence-band top, and states are counted down to −12 eV, or −17 for K 3p and Pb 6s. A shell may have gaps between its marks, so its centre is a mean and needn't be a level. Weight in a distant band can pull a mark far out, and the centre too.", "The U lowers the filled states of the shell that it acts on and raises the empty ones, so these figures depend on its size.", "In reality the 5f states of Pu are much changed by spin–orbit coupling and by correlation, which are left out, so their figures are only a rough guide.", "The shares of the highest filled and the lowest empty state are means over any states that are degenerate with them. Those within 0.3 eV can differ, since a flatter band nearby can outweigh that state.", "The rest of the states lies in shells that aren't named, such as most elements' outer s, or in no orbital, as between the atoms. Most metals' empty p shells aren't projected on, so their neighbours' counts and shares take in part of that weight.", "The d shell of Pu is wide enough to take in part of the neighbours' states, so its weight in the filled states can be too high.", "These states are calculated without spin–orbit coupling, which would split Pb 6p.", "The remaining notes are on the crystal's structure and ground state.", "With spin–orbit coupling a gap in r²SCAN+U is usually too narrow, so it needn't be nearer the real one than the gap without.", "r²SCAN+U can choose the wrong magnetic order, or give one to a crystal that really has none."], "caution": "The crystal's structure or ground state is in some doubt; see the notes after the results.", "values": {"filled_shells": {"K 3p": {"electrons_per_atom": 6.0, "centre_eV": -12.36, "lower_mark_eV": -12.5, "upper_mark_eV": -12.3}, "Pb 6s": {"electrons_per_atom": 1.7, "centre_eV": -5.73, "lower_mark_eV": -8.5, "upper_mark_eV": -0.6}, "Pb 6p": {"electrons_per_atom": 0.8, "centre_eV": -3.98, "lower_mark_eV": -4.8, "upper_mark_eV": -1.9}, "Pu 6d": {"electrons_per_atom": 1.6, "centre_eV": -3.46, "lower_mark_eV": -4.2, "upper_mark_eV": -2.1}, "Pu 5f": {"electrons_per_atom": 4.7, "centre_eV": -1.99, "lower_mark_eV": -3.3, "upper_mark_eV": -0.4}, "O 2p": {"electrons_per_atom": 4.6, "centre_eV": -2.54, "lower_mark_eV": -4.1, "upper_mark_eV": -0.9}}, "shares_within_0.3_eV_of_the_valence_band_top_percent": {"Pu 5f": 49, "O 2p": 45, "Pu 6d": 1, "Pb 6s": 1, "the rest": 4}, "shares_within_0.3_eV_of_the_conduction_band_bottom_percent": {"Pu 5f": 79, "O 2p": 16, "Pu 6d": 1, "the rest": 3}, "shares_of_the_highest_filled_state_percent": {"O 2p": 50, "Pu 5f": 45, "Pu 6d": 1, "Pb 6s": 1, "the rest": 4}, "shares_of_the_lowest_empty_state_percent": {"Pu 5f": 82, "O 2p": 14, "Pu 6d": 1, "the rest": 3}}, "structure": {"cell": {"a": 12.202, "c": 7.455}, "sites": [["K", "3a", 0, 0, 0], ["K", "9e", 0.5, 0, 0], ["Pb", "3b", 0, 0, 0.5], ["Pu", "9d", 0.5, 0, 0.5], ["O", "18f", 0.0163, 0.2583, 0.0158], ["O", "18f", 0.0762, 0.1849, 0.6901]], "relaxed_in": "r²SCAN+U (U = 1 eV on Pu)", "starting_structure": "a calculated one from the Alexandria database"}, "ground_state": {"method": "r²SCAN+U", "program": "dft", "energy_above_hull_meV_per_atom": 39, "magnetic_order": "antiferromagnetic"}, "notes_on_the_results": {"notes": ["The highest energy at which K 3p holds most of the states is −12.26 eV, and the next band begins 4.30 eV above that.", "The remaining notes are on the crystal's structure and ground state.", "The crystal's relaxation began in space group Im-3m with 20 atoms in the primitive cell, and didn't keep that symmetry.", "The ground state's moments on plutonium are the spins alone, without the orbital moments that spin–orbit coupling brings. The real moments on plutonium, and their order, may be quite different, or they may vanish.", "The electrons with a U may settle in several states, and this is the lowest that a search found in this cell. An order of f orbitals can distort a crystal far more here than it really does.", "The ground state's band edges weren't searched for again with spin–orbit coupling, so its gap with that may be too wide."]}, "run_times": {"this_property": ["r²SCAN+U single point with density of states (40 atoms, 48 k-points, 320-point k-mesh for the density of states, spin-polarised): 32 min on 16 vCPUs (Intel Xeon)."]}}